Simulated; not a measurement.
{"formula": "Zr2Ti3Bi2", "space_group": "C2/m", "property": "relaxed structure and formation energy", "method": {"name": "r²SCAN", "program": "dft", "known_error": "On compounds other than oxides and halides in our tests, it missed measured formation enthalpies by 0.06 eV per atom and volumes by 1.6% on average. Its competing phases and elements may have used any of our builds. Put on one zero, their energies agreed within 0.13 meV per atom in nine of ten, but about one magnetic run in fifty ended in another state."}, "notes": ["A learned potential took the relaxation's first steps, and DFT finished it. No distortion of lower symmetry was looked for, except any that an order of spins or orbitals brings, so the crystal may be unstable against one.", "The hull is built from a list of measured and predicted phases of these elements, in the same method. Most of those were relaxed by a learned potential and then loosely by DFT, which in a few left the potential's cell as it was.", "In our tests the cohesive energies of 22 transition metals missed by 0.4 eV per atom on average, and a compound carries its elements' errors in proportion.", "Without spin–orbit coupling, which lowers free atoms of Tl, Pb, Bi and Po, the cohesive energy is too high.", "The states at the Fermi level are averaged over about 0.1 eV.", "A label such as Ti1 counts that element's sites, in the structure's order.", "The formation energy is relative to ω-Zr (lower in r²SCAN than its usual form), ω-Ti (lower in r²SCAN than its usual form) and rhombohedral Bi.", "Our list of phases has no other structure of this formula, so none was compared.", "r²SCAN can give a metal moments that are too large, or that the real one lacks, and can choose the wrong order."], "caution": "Some of these results are doubtful; see the notes after them.", "values": {"formation_energy_eV_per_atom": -0.263, "energy_above_hull_meV_per_atom": 78, "cohesive_energy_eV_per_atom": 4.55, "band_gap_eV": 0.0, "states_at_fermi_level_per_eV_per_atom": 0.45, "unenhanced_sommerfeld_coefficient_mJ_per_K2_per_mol_of_atoms": 1.05, "density_g_per_cm3": 8.1, "volume_Å3_per_atom": 21.79, "magnetic_order": "antiferromagnetic", "kind_of_order_is_decided_in_this_method": true, "net_moment_μB_per_formula_unit": 0.0, "formation_energy_with_spin_orbit_eV_per_atom": -0.236, "band_gap_with_spin_orbit_eV": 0.0, "states_at_fermi_level_with_spin_orbit_per_eV_per_atom": 0.45, "dimensions_of_bonding": 3, "is_polar": false, "nearest_neighbours_Å": {"Ti–Bi": 2.84, "Zr–Ti": 3.02}, "neighbours": {"Zr": "6 Ti (2 at 3.02, 2 at 3.05 and 2 at 3.16 Å), 4 Bi (2 at 3.05, 1 at 3.19 and 1 at 3.27 Å) and 1 Zr at 3.50 Å", "Ti1": "4 Bi at 2.84 Å, 4 Zr at 3.16 Å and 2 Ti at 3.19 Å", "Ti2": "3 Bi at 2.93 Å, 4 Zr (2 at 3.02 and 2 at 3.05 Å) and 4 Ti (1 at 3.05, 1 at 3.19 and 2 at 3.28 Å)", "Bi": "5 Ti (2 at 2.84 and 3 at 2.93 Å) and 4 Zr (2 at 3.05, 1 at 3.19 and 1 at 3.27 Å)"}, "shortest_distances_of_other_pairs_Å": {"Bi–Bi": 3.91}, "lowest_mixture_of_other_formulas": [{"formula": "ZrTi2Bi", "space_group": "Cmcm", "share_of_atoms": 0.857, "formation_energy_eV_per_atom": -0.318, "structure_is_from": "Alexandria"}, {"formula": "ZrBi", "space_group": "Cmcm", "share_of_atoms": 0.143, "formation_energy_eV_per_atom": -0.477, "structure_is_from": "the Materials Project"}], "energy_above_that_mixture_meV_per_atom": 78}, "structure": {"cell": {"a": 10.845, "b": 3.914, "c": 7.545, "beta": 107.75}, "sites": [["Zr", "4i", 0.4091, 0, 0.2645], ["Ti", "2a", 0, 0, 0], ["Ti", "4i", 0.1227, 0, 0.4416], ["Bi", "4i", 0.3171, 0, 0.8098]], "relaxed_in": "r²SCAN", "before_relaxation": {"source": "a calculated one from the Alexandria database", "space_group": "C2/m", "cell": {"a": 10.836, "b": 3.948, "c": 7.415, "beta": 106.82}, "sites": [["Zr", "4i", 0.4047, 0, 0.2631], ["Ti", "2a", 0, 0, 0], ["Ti", "4i", 0.1175, 0, 0.4442], ["Bi", "4i", 0.3202, 0, 0.8086]]}}, "notes_on_the_results": {"notes": ["The values with spin–orbit coupling rest on a further run, with no atom moved and the spins started along c. All the others leave it out. In our tests on four compounds of Pb, formation energies lay 0.12 eV per atom below measured enthalpies on average without the coupling, and 0.03 below with it. The coupling's change in the states at the Fermi level is only rough, above all near a band's edge, since its tetrahedra aren't corrected for the bands' curvature.", "In its magnetic order, a distortion shifts atoms by up to 0.02 Å, which is averaged out in the structure that is given."]}, "run_times": {"relaxation_and_ground_state": ["The learned potential PET-MAD, first guess at the structure, which DFT may not use (7 atoms): 13 s on 4 vCPUs (AMD EPYC).", "r²SCAN single point, 3 runs (7 atoms): from 13 s to 14 s (both of those: 60 k-points, spin-polarised) on 4 vCPUs (Intel Xeon), summing to 41 s.", "r²SCAN single point, 19 runs (spin-polarised): from 10 s (7 atoms, 384 k-points, light settings) to 65 s (14 atoms, 144 k-points, light settings) on 16 vCPUs, summing to 7.7 min.", "r²SCAN relaxation, 3 runs (spin-polarised, 6 steps): from 26 s (7 atoms, 288 k-points) to 63 s (14 atoms, 160 k-points) on 16 vCPUs (Intel Xeon), summing to 2.1 min.", "r²SCAN single point with band energies (14 atoms, 336 k-points, bands at 434 k-points, spin-polarised): 2.4 min on 16 vCPUs (Intel Xeon).", "r²SCAN single point with density of states (14 atoms, 80 k-points, 640-point k-mesh for the density of states, spin-polarised): 91 s on 16 vCPUs (Intel Xeon).", "r²SCAN+SOC single point with density of states (14 atoms, 80 k-points, 640-point k-mesh for the density of states): 2.3 min on 16 vCPUs (AMD EPYC).", "Together these used 4.4 vCPU-hours."]}}